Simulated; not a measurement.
{"formula": "DySb", "space_group": "Pm-3m", "property": "optical response and colour of a metal", "method": {"name": "r²SCAN+rVV10", "program": "our DFT code", "known_error": "In our tests on 21 metals, its reflectance near 633 nm missed the measured one by 4 percentage points in the median, but by 19 to 28 in copper, TiN and AuAl₂, and in an earlier test by 38 in VN."}, "notes": ["The spectrum is that of independent particles, without local fields or spin–orbit coupling. The free electrons' damping isn't calculated, but taken as 0.1 eV. The transitions between bands are smeared by 0.1 eV, and their lifetimes, which would smooth peaks and dips, are left out.", "A reflectance is a flat surface's at normal incidence, and the colour is that of its mirror reflection in daylight. They and ε are means over polarisations. The film is free-standing and has that mean ε, and the sunlight is AM1.5G. The sphere is far smaller than the wavelength, and a value for a range is a mean over photon energy. The dip is the lowest clear local minimum from 390 to 750 nm, and its place is only rough.", "The 4f electrons of Dy are held in the core, so every transition from or to them is missing.", "The lowest plasmon is taken as the first energy at which ε₁ rises through zero with an ε₂ under 2, or under 5 if that zero is sharp. The strongest peak of energy loss can lie far higher. Over 8 eV ε₁ often grazes zero, so the plasmon can be many eV wide, and another zero could have counted. Its energy hasn't been tested against measurement.", "The remaining notes are on the crystal's structure and ground state.", "Dy is calculated as trivalent, with its 4f electrons held in the core, so their moment and levels are left out. Its PAW file is pslibrary's, regenerated with an added f projector that was set by agreement with VASP.", "The ground state's values with spin–orbit coupling are our DFT code's without it, plus the changes that VASP finds in r²SCAN, since our DFT code can't add it with our PAW files that hold 4f electrons in the core."], "structure": {"cell": {"a": 3.766}, "sites": [["Dy", "1a", 0, 0, 0], ["Sb", "1b", 0.5, 0.5, 0.5]], "relaxed_in": "r²SCAN+rVV10", "starting_structure": "a calculated one from the Open Quantum Materials Database"}, "values": {"unscreened_plasma_energy_of_free_electrons_eV": 4.01, "lowest_plasmon_eV": 15.4, "interband_onset_eV": null, "reflectance_percent": {"450 nm": 43, "550 nm": 39, "633 nm": 27, "650 nm": 26}, "permittivity_at_633_nm": {"ε1": 6.2, "ε2": 5.7}, "dip_in_reflectance": {"wavelength_nm": 660, "reflectance_percent": 25}, "interband_ε2": {"0.5 eV": 82, "0.75 eV": 34, "1 eV": 18, "1.25 eV": 9.6, "1.5 eV": 6.8, "2 eV": 5.8, "3 eV": 14, "5 eV": 7.7}, "colour_CIELAB": {"L*": 67, "a*": -8, "b*": -7, "C*": 10}, "sunlight_absorbed_by_an_opaque_piece_percent": 48, "daylight_through_a_10_nm_film_percent": 38, "absorption_of_a_small_sphere_in_water_um2_per_um3": {"400 to 700 nm": 12, "700 to 1350 nm": 13}, "mean_interband_ε2_from_800_to_2500_nm": 24}, "ground_state": {"method": "r²SCAN+rVV10", "program": "our DFT code", "energy_above_hull_meV_per_atom": 428, "magnetic_order_without_4f_moments": "none"}, "notes_on_the_results": {"notes": ["The mean ε₁ first rises through zero at 1.69 eV, but with an ε₂ of 6.0 that is too damped to count as a plasmon. The lowest zero that is sharp, or has little loss, is the plasmon at 15.40 eV.", "Up to 8 eV, the mean ε₂ of the transitions between bands has a local peak of 18 at 3.5 eV. It is already over 1 at 0.3 eV, the lowest energy that is looked at, so no onset is given. A clear window, in which it stays under 1 just above the plasmon, is looked for only where the plasmon lies under 5 eV.", "Between 0.5 and 5 eV, a small sphere of it in water absorbs with its most prominent peak at 1.59 eV, where its cross-section for each volume is 25 μm² per μm³ and ε is −2.1 + 6.6i. By 5 eV that cross-section has risen further, to 65. The sphere's plasmon needs ε₁ near −3.5 and a small ε₂.", "The remaining notes are on the crystal's structure and ground state.", "The crystal lies 428 meV per atom above another structure of this formula, a measured one (COD 9008625) in space group Fm-3m."]}, "run_times": {"this_property": ["Our DFT code, r²SCAN+rVV10 single point with independent-particle optics (2 atoms, 1,024 k-points, 35 bands, k·p interpolation between the k-points): 19 s on 4 vCPUs (Intel Xeon)."]}}